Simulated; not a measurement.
{"film": "amorphous InGaZnO₄", "defect": "one added H", "method": "Plane-wave PAW DFT in VASP 6.6.1, with the potentials In_d, Ga_d_GW, Zn, O and H, at 450 eV, in a periodic amorphous cell of about 72 metal atoms, made self-consistent at the one k-point (¼, ¼, ¼). Each run begins with a rough one in PBEsol, which in a charged cell gives a BRMIX warning, as it starts from neutral atoms. Every run is a single point at a structure that r²SCAN relaxed in our DFT code, in a cell that a learned potential had quenched. A defect's structure is a minimum from a search about one site. It needn't be the lowest there, nor its charge the stable one. The cell has one defect for about 100 O, and a uniform background cancels any charge. Its O are matched to the perfect film's by the least movement, which also names any vacant site, and a distance from the defect is from the nearest of that site and its H. r²SCAN and LAK are meta-GGAs, and HSE06 is a screened hybrid. A quadrupole coupling, as NMR sees it, is C_Q = eQV_zz/h, where V_zz is the largest principal value in size of the electric field gradient at the nucleus, with the atoms at rest and no spin. η is that tensor's asymmetry, from 0 to 1, and near 1 the sign of C_Q means little. Q is 2.85783 for ²H, −25.58 for ¹⁷O, 772 for ¹¹⁵In, 107 for ⁷¹Ga and 122 for ⁶⁷Zn, in mb (Pyykkö, Mol. Phys. 116, 1328, 2018), the last good to 8%. The cores are frozen, so their polarisation is left out. The atoms described are any H, any hydroxyl's O, the nearest metal to any H on metal and, where electrons are trapped, the nearby metal or pair of metals whose spheres gain most s electrons in r²SCAN. Beside an H, those must also match the metals that hold the electrons in our DFT code. If that leaves no O or no metal, the most changed one is added, which is that within 4 Å whose 1s level the defect moves most, up or down. In, Ga and Zn count as bonded to O within 2.65, 2.35 and 2.5 Å, and to H within 2.45, 2.2 and 2.25, and H to O within 1.3.", "film's_making": "The film is modelled by 8 cubic, periodic and stoichiometric cells of 168 atoms, with no surface and no hydrogen of their own. A learned potential cooled each from a melt, at 10 K/ps from 1,900 to 700 K, at no pressure. r²SCAN relaxed the cells to zero pressure, though a cube keeps a shear stress of about 1 GPa, and aged them: it put a vacancy (neutral, and +2) or a proton at each O, or a hydride beside each metal atom, relaxed, undid that and relaxed again, and kept any form that was over 0.04 eV lower with no O–O or metal–metal bond. A wider search can still find lower ones. A sputtered or ALD film isn't made so, and its structure may differ.", "known_errors": "Against PySCF's r²SCAN with all electrons in 11 small molecules, the gradients at In, Ga and Zn were on average 10 to 12% too small with the usual potentials, and 2 to 4% with semicore ones, which free the next s and p shells. With either they were about 4% too small at O, and 3% too large at H. In four cells of amorphous InGaZnO₄, semicore potentials raised In's by 10%, Ga's by 9% and Zn's by 4%. No value here is corrected for that. In five defects' cells with the usual potentials, a cutoff of 600 eV or four k-points moved an element's in r²SCAN by under 1% on average. No larger cell was tried, and no second code has repeated a film.", "lab_check": "Against seven measured couplings of Zn, Ga and O in crystalline oxides and hydroxides, r²SCAN's median miss was 20%, which misses our bar of 15%, LAK's 20% and HSE06's 18%. r²SCAN's were 20 to 26% too small at three Ga, 43% at the one Zn, and up to 17% too large at three O. With semicore potentials, which we tried afterwards, its median miss was 18%. We found none at In or H, or in a film.", "series": "Quadrupole couplings: added H atoms in amorphous InGaZnO₄", "cell": {"name": "cell 5, site 152", "atoms_with_no_defect": "In24 Ga24 Zn24 O96", "side_Å": 12.84, "film's_density_g/cm³": 5.84}, "charge": "−1", "hydrogen_is": "H on metal", "atoms_within_4_Å_of_the_defect_or_described_below,_by_their_numbers_in_this_cell,_xyz_in_Å": "H 168: 0.00 0.00 0.00; Zn 71: 0.98 -0.96 1.02; In 6: -1.37 0.79 -0.97; O 149: 0.00 0.50 2.38; Zn 69: 1.51 -0.61 -1.99; O 84: 0.07 0.56 -2.60; O 80: 1.83 -1.89 -0.57; O 86: -1.91 -1.33 -1.39; O 82: 2.26 1.83 -0.03; O 152: -2.59 1.44 0.66; O 79: 0.01 -2.32 2.20; O 122: -0.48 2.90 -1.30; Zn 63: -1.49 2.00 2.25; Ga 39: -2.63 -2.09 0.13; O 113: 2.96 -0.72 1.57; In 11: -1.30 -0.99 3.15; In 19: 0.93 3.46 0.15; O 146: -2.94 -1.11 1.75; Zn 64: 3.36 1.27 1.47; O 150: -2.91 1.73 -2.08", "about_this_form": ["This form came from a search for H on metal, which usually isn't the lowest at this charge: in r²SCAN a hydroxyl beside a metal–metal bond is often lower."], "nuclei": [{"nucleus": "²H of atom 168", "is": "an H on metal", "neighbours_(and_how_many_O_each_metal_has)": "Zn at 1.71 Å (4 O), In at 1.86 Å (5 O); nearest O at 2.43 and 2.66 Å", "C_Q_MHz": {"r²SCAN": 0.079, "LAK": 0.081, "HSE06": 0.082}, "η": {"r²SCAN": 0.06, "LAK": 0.07, "HSE06": 0.06}}, {"nucleus": "¹⁷O of atom 146", "is": "the most changed O within 4 Å", "neighbours_(and_how_many_O_each_metal_has)": "Ga at 1.92 Å (4 O), Ga at 2.12 Å (5 O), In at 2.16 Å (5 O), In at 2.22 Å (5 O)", "from_the_defect_Å": 3.6, "in_the_perfect_film": "Ga at 1.92 Å (4 O), In at 2.12 Å (5 O), Ga at 2.13 Å (5 O), In at 2.16 Å (5 O)", "moved_from_there_Å": 0.18, "in_the_perfect_film_in_r²SCAN": {"C_Q_MHz": 2.5, "η": 0.29}, "C_Q_MHz": {"r²SCAN": 2.98, "LAK": 2.87, "HSE06": 3.06}, "η": {"r²SCAN": 0.32, "LAK": 0.32, "HSE06": 0.34}}, {"nucleus": "⁶⁷Zn of atom 71", "is": "the nearest metal to an H on metal", "neighbours": "O at 2.03, 2.04, 2.07 and 2.22 Å; H at 1.71 Å; nearest metal Zn at 3.08 Å", "from_the_defect_Å": 1.71, "in_the_perfect_film": "O at 2.01, 2.02, 2.04, 2.22 and 2.23 Å; nearest metal In at 3.06 Å", "moved_from_there_Å": 0.24, "in_the_perfect_film_in_r²SCAN": {"C_Q_MHz": 17.8, "η": 0.47}, "C_Q_MHz": {"r²SCAN": 9.5, "LAK": 10.0, "HSE06": 9.9}, "η": {"r²SCAN": 0.58, "LAK": 0.52, "HSE06": 0.56}}], "other_atoms_within_4_Å": {"columns": "the atom (and its neighbours), its distance from the defect in Å, C_Q in MHz in the perfect film in r²SCAN, the same here in r²SCAN, LAK and HSE06, and η here in r²SCAN", "rows": ["In 6 (5 O and 1 H, was 6 O) 1.86 270 199 200 208 0.89", "O 149 (InGaZn2) 2.43 -1.90 -1.99 -1.95 -2.07 0.77", "Zn 69 (4 O) 2.56 -20.7 -19.5 -19.8 -20.3 0.82", "O 84 (In3Zn) 2.66 -1.95 -1.76 -1.71 -1.89 0.09", "O 80 (InZn3) 2.70 1.62 1.49 1.30 1.61 0.69", "O 86 (InGa2, was InGaZn) 2.71 5.69 3.86 3.57 4.02 0.52", "O 82 (InGaZn) 2.91 3.64 4.08 3.81 4.26 0.48", "O 152 (InGaZn) 3.04 3.59 3.60 3.40 3.74 0.76", "O 79 (InGaZn) 3.20 5.82 5.94 5.59 6.11 0.47", "O 122 (In3Ga) 3.21 -1.18 -1.43 -1.35 -1.47 0.82", "Zn 63 (5 O) 3.36 4.2 5.1 5.3 5.2 0.89", "Ga 39 (4 O) 3.36 20.6 22.6 22.7 23.6 0.88", "O 113 (GaZn3) 3.43 -2.28 -2.03 -1.96 -2.14 0.13", "In 11 (5 O) 3.55 126 123 122 129 0.74", "In 19 (5 O) 3.59 114 117 115 122 0.55", "Zn 64 (4 O) 3.88 -8.3 -9.5 -9.7 -9.8 0.67", "O 150 (InGa2) 3.97 5.40 5.74 5.40 5.97 0.36"]}, "run_times": ["r²SCAN ground state, with core levels and field gradients, in VASP, 2 runs (168 to 169 atoms): 502 to 1,018 s each on 16 vCPUs (AMD EPYC).", "LAK ground state, with core levels and field gradients, in VASP (169 atoms): 1,022 s on 16 vCPUs (Intel Xeon).", "HSE06 ground state, with core levels and field gradients, in VASP (169 atoms): 3,217 s on 16 vCPUs (AMD EPYC)."]}